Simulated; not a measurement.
{"title": "On chlorinated monoclinic HfO₂(-111), with 9.2 Cl per nm², one Hf atom takes 4 H in exchange for the surface's halide", "sort": "ligand exchange", "process": "A model of a step in thermal atomic layer etching. Materials and reagents are varied systematically, so this pair needn't be a known or workable etch.", "surface": "chlorinated monoclinic HfO₂(-111), with 9.2 Cl per nm². The reacting atom is one of the top Hf atoms, chosen for its bonds to Cl. As prepared it has 4 O and 3 Cl as neighbours, of which no Cl is terminal. But the starting surface here is a rebuilt form that a search found, 0.76 eV below the prepared one in r²SCAN+rVV10, in which the Hf atom has already come out onto the surface, 3.2 Å from its site, and has 5 Cl and 1 O as neighbours. Some O and Cl have also changed sites.", "notation": "Each energy is that of its equation's right side less the left, so it's negative where energy is released. What isn't in square brackets is a gas.", "series": [{"series": "On surfaces of HfO₂ that end in a halide, a metal atom takes 4 H in exchange for the surface's halide", "what_changes": "the face or the site", "here": "chlorinated monoclinic HfO₂(-111), with 9.2 Cl per nm²"}, {"series": "On chlorinated monoclinic HfO₂(-111), with 9.2 Cl per nm², one Hf atom takes 4 of an anionic ligand in exchange for the surface's halide", "what_changes": "the ligand", "here": "H"}, {"series": "On chlorinated monoclinic HfO₂(-111), with 9.2 Cl per nm², one Hf atom takes one H after another", "what_changes": "their number", "here": 4}, {"series": "On chlorides, heavier halides and chlorinated surfaces, a metal atom takes as many H as its valence", "what_changes": "the surface", "here": "chlorinated monoclinic HfO₂(-111), with 9.2 Cl per nm²"}], "method": {"slab": "The slab was cut from the bulk crystal, with 3 trilayers, of which the lowest is held. Some of the top layer's O were each exchanged for two Cl, at places that were sought with the learned potential PET-MAD and ranked in r²SCAN+rVV10. Its back has the same ending, which is held too. For this record DFT relaxed all but the 42 held atoms of the slab's 120 (Hf₃₆O₆₀Cl₂₄), in a periodic cell of 11.87 by 12.09 Å at 114° (1.31 nm²) that is 30 Å high.", "dft": "Plane-wave PAW DFT in our DFT code, with a cutoff of 570 eV (around which the plane waves fade out), the Γ point alone, Gaussian smearing of 0.02 eV and a dipole correction. Each gas is one molecule in a box, at the same cutoff. Structures were converged on r²SCAN+rVV10's own forces, to 0.03 eV/Å unless a doubt says otherwise, by our optimiser, in which a learned potential only chooses the next point. Each energy is then a single point with a search for lower electronic states, magnetic ones included. The values in HSE06-D3(BJ), rev-vdW-DF2, RPBE and ωB97M-V are such single points on r²SCAN+rVV10's structures, and not those methods' own minima or saddles. RPBE has no dispersion term, so can put a state that dispersion binds, as it does a large adsorbed molecule, far too high.", "search": "Each changed surface was searched with the potential PET-MAD-S 1.6, learned from r²SCAN without spin, with D3(BJ) added, in 288 to 864 relaxations from random starts, short hot dynamics, ligands placed anew and hops of anions. Only forms in which every ligand is whole and bonded to the reacting atom, and no other metal atom has moved by over 1.6 Å, were counted. Those counts include a deeper search, from new starts and with more moves of anions, for the starting surface, the surface with 3 H on its Hf atom and 3 Cl fewer, the surface with 4 H on its Hf atom and 4 Cl fewer and the surface without its Hf atom and 4 Cl. The prepared surface stays the start unless DFT puts another form over 0.1 eV lower. The vacancy was also searched without the limit on moves, which gained 0.1 eV at most. More starts were then made from these states' forms and their relatives' (with other ligands, or more or fewer, on this slab or a like one), and most were first relaxed and ranked with a second learned potential. Such a start led DFT to the given form of [the starting surface]. This record's counts and times leave out that ranking, and the starts that weren't kept. Molecules' shapes and spins were searched with the learned potential OrbMol-v2. DFT relaxed the lowest one or few of each, and its own lowest is given. A lower form may exist."}, "known_errors": ["This sort missed our check against the temperatures at which chlorosilanes and TiCl₄ begin to etch fluoride powders, which tests only an order. Over 17 cases, the energy of an atom's whole removal from one flat face in r²SCAN+rVV10 put 28 of 38 like pairs (74%) in the measured order, where the mark was 75% and chance gives 50%. Those cases rest on seven slabs, and no other ligand or sort of surface was tested.", "A search with twice the effort and another seed led DFT to a form of one of the changed surfaces over 0.1 eV lower in 11 of 46 repeated cases (by up to 1.33 eV). Those repeats were made without any deeper search. On halides, slabs with 1.5 to 2.1 times the atoms changed 12 cases' energies by 0.076 eV on average (2.1% of their mean size), and by at most 0.22. VASP, on the same structures and where it found the same total moments, changed 26 cases' energies by 0.035 eV on average (1.3% of their mean size), and by at most 0.18. A finer k-mesh changed 24 cases' energies by 0.007 eV on average (0.2% of their mean size), and by at most 0.08.", "With two or more ligands on the atom, one search alone can miss a far lower form. ", "Molecules and crystals passed our check of the changes between like cases, against measured or tabulated enthalpies, which include the vibrations that these energies lack. r²SCAN+rVV10's mean errors, with their shares of the enthalpies' mean size, were 0.17 eV (5%) for 19 sublimations of halides, 0.10 eV (9%) for 13 gaseous dimers and adducts, 0.31 eV (33%) for 9 gas reactions that each exchange two to four F for Cl (half of it from InF₃ alone) and 0.33 eV (35%) for 4 reactions that form gaseous acetylacetonates. In the first two groups its values mostly lie above the enthalpies. On r²SCAN+rVV10's structures the four shares were 4, 8, 50 and 52% in HSE06-D3(BJ); 11, 10, 39 and 46% in rev-vdW-DF2; 43, 42, 41 and 53% in RPBE; 4, 5, 35 and 24% in ωB97M-V.", "Energies are electronic ones, extrapolated to no smearing, with no zero-point, thermal or entropy terms and no spin–orbit coupling. They hold for this slab and coverage, and the slab's size wasn't varied for this case.", "These are differences between minima. No barrier was calculated, nor any decomposition of the ligands, and each gas is the one written molecule, though some would condense or form larger ones."], "doubts": ["Its Cl are crowded, as close as about 3 Å, so taking one off also releases strain."], "values": [{"quantity": "energy to take up the last ligand from its acid", "definition": "[the surface with 3 H on its Hf atom and 3 Cl fewer] + H₂ → [the surface with 4 H on its Hf atom and 4 Cl fewer] + HCl", "eV": {"r²SCAN+rVV10": 1.9, "HSE06-D3(BJ)": 1.81, "rev-vdW-DF2": 1.75, "RPBE": 1.3, "ωB97M-V": 1.81}, "agreement": "The 4 methods with dispersion agree on the sign, and span 0.15 eV, or 8% of r²SCAN+rVV10's value. RPBE, without dispersion, has the same sign as r²SCAN+rVV10."}, {"quantity": "energy for the atom to leave with its ligands", "definition": "[the surface with 4 H on its Hf atom and 4 Cl fewer] → [the surface without its Hf atom and 4 Cl] + HfH₄", "eV": {"r²SCAN+rVV10": 6.12, "HSE06-D3(BJ)": 6.23, "rev-vdW-DF2": 5.66, "RPBE": 4.4, "ωB97M-V": 6.04}, "agreement": "The 4 methods with dispersion agree on the sign, and span 0.57 eV, or 9% of r²SCAN+rVV10's value. RPBE, without dispersion, has the same sign as r²SCAN+rVV10."}, {"quantity": "energy for the atom to leave as its plain halide", "definition": "[the starting surface] → [the surface without its Hf atom and 4 Cl] + HfCl₄", "eV": {"r²SCAN+rVV10": 2.27, "HSE06-D3(BJ)": 2.53, "rev-vdW-DF2": 1.85, "RPBE": 0.02, "ωB97M-V": 2.51}, "agreement": "The 4 methods with dispersion agree on the sign, and span 0.68 eV, or 30% of r²SCAN+rVV10's value."}, {"quantity": "energy of the whole removal from this site", "definition": "[the starting surface] + 4 H₂ → [the surface without its Hf atom and 4 Cl] + HfH₄ + 4 HCl", "eV": {"r²SCAN+rVV10": 11.14, "HSE06-D3(BJ)": 10.84, "rev-vdW-DF2": 10.42, "RPBE": 8.06, "ωB97M-V": 10.77}, "agreement": "The 4 methods with dispersion agree on the sign, and span 0.72 eV, or 6% of r²SCAN+rVV10's value. RPBE, without dispersion, has the same sign as r²SCAN+rVV10."}], "notes": ["In the search for the surface with 3 H on its Hf atom and 3 Cl fewer, the learned potential met a form 0.77 eV below its own lowest, in which a ligand broke up or bonded to another atom than a metal's, and which DFT didn't calculate. That potential is unreliable where electrons pass to such a metal: it put a hydride on ZrF₄ 2.2 eV lower with its H moved to an F, which in r²SCAN+rVV10 is 2.7 eV higher.", "With 3 H, a form with a ligand on a neighbouring atom may lie lower.", "With 3 H, 3 H lie under the surface, and no way there was calculated. So that state's energy isn't that of binding on top.", "With 3 H, 1 of the surface's own O has changed site. That state's energy includes this, on which the methods can differ much.", "With 3 H, the Hf atom has sunk back towards the slab, which undoes part of the rebuilding.", "In the search for the surface with 4 H on its Hf atom and 4 Cl fewer, the learned potential met a form 1.52 eV below its own lowest, in which a ligand broke up or bonded to another atom than a metal's, and which DFT didn't calculate. That potential is unreliable where electrons pass to such a metal: it put a hydride on ZrF₄ 2.2 eV lower with its H moved to an F, which in r²SCAN+rVV10 is 2.7 eV higher.", "With 4 H, a form with a ligand on a neighbouring atom may lie lower.", "With 4 H, 1 of the surface's own O has changed site. That state's energy includes this, on which the methods can differ much.", "With 4 H, the Hf atom has sunk back towards the slab, which undoes part of the rebuilding.", "Around the vacancy, 1 of the surface's own O has changed site. That state's energy includes this, on which the methods can differ much."], "states": {"about": "All of these are r²SCAN+rVV10's, unless a key names another method. An atom's number is its place in the cell, and a bonded neighbour is any atom within about 1.3 times the sum of the covalent radii. A slab's gap and edges are those of the whole thin slab at its k-points, surface states and underside included, so they aren't the material's own. Where a molecule has no bound empty level, its LUMO is a state of its box. The dipole is the whole cell's, and is positive where its positive end is on top. Numbers differ from state to state. Positions are those of the reacting atom, its ligands and their bonded neighbours, or of the atoms around a vacancy, with the vacuum along +z.", "each": [{"state": "the starting surface", "formula": "Hf₃₆O₆₀Cl₂₄", "other_starts_relaxed_by_dft_lie_higher_by_eV": [0.72, 0.72, 0.75, 0.76], "bonded_neighbours_Å": {"Hf107": "O104 2.06, Cl109 2.29, Cl110 2.34, Cl120 2.50, Cl114 2.52, Cl116 2.86"}, "bonds_that_tie_it_to_the_surface_Å": {"Hf107": [2.06, 2.5, 2.52, 2.86]}, "bader_charges_e": {"Hf107": 2.5}, "gap_eV": {"r²SCAN+rVV10": 3.55, "HSE06-D3(BJ)": 4.51}, "band_edges_from_the_vacuum_eV": {"r²SCAN+rVV10": {"highest_filled": -7.9, "lowest_empty": -4.36}, "HSE06-D3(BJ)": {"highest_filled": -8.5, "lowest_empty": -4.0}}, "dipole_e_Å": -0.1, "positions_Å": "O104 6.71 9.08 15.71; Hf107 6.29 8.54 17.65; Cl109 7.94 8.76 19.23; Cl110 4.61 7.65 19.00; Cl114 7.03 6.25 16.92; Cl116 3.93 8.69 16.04; Cl120 5.54 10.93 17.63"}, {"state": "the surface with 3 H on its Hf atom and 3 Cl fewer", "formula": "Hf₃₆H₃O₆₀Cl₂₁", "other_starts_relaxed_by_dft_lie_higher_by_eV": [0.0, 0.0, 1.72, 1.86, 1.86, 1.92], "bonded_neighbours_Å": {"Hf107": "O104 1.97, O84 2.08, H120 1.97, H118 2.06, H119 2.07, Cl110 2.48, Cl109 2.58"}, "bonds_that_tie_it_to_the_surface_Å": {"Hf107": [1.97, 2.08, 2.48, 2.58]}, "ligands'_bonds_to_metal_atoms_Å": ["H: H118–Hf95 2.26, H118–Hf100 2.18, H118–Hf107 2.06", "H: H119–Hf94 2.19, H119–Hf101 2.25, H119–Hf107 2.07", "H: H120–Hf88 2.05, H120–Hf101 2.04, H120–Hf107 1.97"], "rise_from_its_starting_place_Å": -2.6, "bader_charges_e": {"Hf107": 2.5, "H118": -0.61, "H119": -0.62, "H120": -0.6, "sum over the ligands": -1.84}, "gap_eV": {"r²SCAN+rVV10": 3.52, "HSE06-D3(BJ)": 4.47}, "dipole_e_Å": -0.04}, {"state": "the surface with 4 H on its Hf atom and 4 Cl fewer", "formula": "Hf₃₆H₄O₆₀Cl₂₀", "other_starts_relaxed_by_dft_lie_higher_by_eV": [0.0, 0.07, 1.35, 1.35, 1.6, 1.6], "bonded_neighbours_Å": {"Hf107": "O104 1.97, O84 2.05, H119 1.99, H120 2.01, H117 2.02, H118 2.08, Cl109 2.48"}, "bonds_that_tie_it_to_the_surface_Å": {"Hf107": [1.97, 2.05, 2.48]}, "ligands'_bonds_to_metal_atoms_Å": ["H: H117–Hf95 2.18, H117–Hf100 2.18, H117–Hf107 2.02", "H: H118–Hf94 2.21, H118–Hf101 2.25, H118–Hf107 2.08", "H: H119–Hf88 2.05, H119–Hf101 2.10, H119–Hf107 1.99", "H: H120–Hf95 2.10, H120–Hf107 2.01"], "rise_from_its_starting_place_Å": -2.65, "bader_charges_e": {"Hf107": 2.46, "H117": -0.59, "H118": -0.63, "H119": -0.61, "H120": -0.57, "sum over the ligands": -2.4}, "gap_eV": {"r²SCAN+rVV10": 3.45, "HSE06-D3(BJ)": 4.38}, "band_edges_from_the_vacuum_eV": {"r²SCAN+rVV10": {"highest_filled": -7.79, "lowest_empty": -4.35}, "HSE06-D3(BJ)": {"highest_filled": -8.38, "lowest_empty": -4.01}}, "dipole_e_Å": 0.04, "positions_Å": "O84 3.30 7.33 13.73; Hf88 2.14 9.05 14.36; Hf94 8.40 9.37 14.61; Hf95 2.04 5.67 14.73; Hf100 4.48 3.20 14.87; Hf101 5.18 10.72 14.88; O104 6.06 6.47 13.60; Hf107 4.90 7.23 15.00; Cl109 6.56 6.33 16.60; H117 4.20 5.36 14.71; H118 6.30 8.77 14.89; H119 4.01 9.00 15.19; H120 3.18 6.90 16.00"}, {"state": "H₂", "formula": "H₂", "bonded_neighbours_Å": {"H1": "H2 0.74"}, "bader_charges_e": {"H1": 0.0, "H2": 0.0}}, {"state": "HCl", "formula": "HCl", "bonded_neighbours_Å": {"H1": "Cl2 1.28"}, "bader_charges_e": {"H1": 0.29, "Cl2": -0.29}}, {"state": "the surface without its Hf atom and 4 Cl", "formula": "Hf₃₅O₆₀Cl₂₀", "other_starts_relaxed_by_dft_lie_higher_by_eV": [0.0, 0.34, 0.34, 0.5], "bonded_neighbours_Å": {"Cl115": "Hf94 2.48, Hf101 2.60", "O104": "Hf88 1.93, Hf101 1.98", "Hf101": "O104 1.98, O98 1.98, O77 2.00, O93 2.15, O87 2.29, Cl115 2.60", "Hf94": "O99 2.06, O85 2.11, O82 2.12, O93 2.16, O73 2.22, Cl115 2.48, Cl111 2.68", "Cl108": "Hf59 2.53, Hf89 2.55", "Cl109": "Hf95 2.54, Hf100 2.62", "Hf89": "O105 2.04, O80 2.05, O85 2.20, O83 2.25, O71 2.34, Cl114 2.38, Cl108 2.55", "Hf88": "O104 1.93, O84 2.08, O92 2.14, O79 2.20, O72 2.24, O87 2.26, Cl113 2.69"}, "gap_eV": {"r²SCAN+rVV10": 3.48, "HSE06-D3(BJ)": 4.45}, "dipole_e_Å": 0.34, "positions_Å": "Hf88 2.24 9.04 14.48; Hf89 7.80 5.41 14.71; Hf94 8.46 9.37 14.71; Hf101 5.12 10.62 14.81; O104 3.85 9.27 15.52; Cl108 5.81 6.82 13.96; Cl109 3.71 5.14 16.27; Cl115 6.57 9.03 16.29"}, {"state": "HfH₄", "formula": "HfH₄", "bonded_neighbours_Å": {"Hf1": "H2 1.82, H4 1.82, H3 1.82, H5 1.83"}, "bader_charges_e": {"Hf1": 2.21, "H2": -0.55, "H3": -0.55, "H4": -0.55, "H5": -0.55}, "homo_lumo_gap_eV": {"r²SCAN+rVV10": 4.67, "HSE06-D3(BJ)": 5.68}, "positions_Å": "Hf1 7.76 8.15 7.89; H2 7.14 9.23 6.56; H3 7.94 9.11 9.43; H4 9.38 7.47 7.40; H5 6.59 6.77 8.17"}, {"state": "HfCl₄", "formula": "HfCl₄", "bonded_neighbours_Å": {"Hf1": "Cl5 2.30, Cl4 2.30, Cl2 2.30, Cl3 2.30"}, "bader_charges_e": {"Hf1": 2.39, "Cl5": -0.6}}]}, "run_times": ["r²SCAN+rVV10 relaxation in our DFT code, with the learned potential PET-MAD choosing the steps, 31 runs (115 to 120 atoms): 49 to 311 s each on 16 vCPUs (AMD EPYC, AMD EPYC 9755, Intel Xeon).", "r²SCAN+rVV10 single point in our DFT code, with a search for lower electronic states, 31 runs (115 to 120 atoms): 109 to 584 s each on 16 vCPUs (AMD EPYC, AMD EPYC 9755, Intel Xeon, Intel Xeon 6975P-C).", "search for low forms with the learned potential PET-MAD and D3(BJ), 10 runs (115 to 120 atoms): 905 to 7,346 s each on 16 vCPUs (AMD EPYC, Intel Xeon).", "search for low forms with the learned potential PET-MAD and D3(BJ), 3 runs (115 to 120 atoms): 1,703 to 2,134 s each on 32 vCPUs (AMD EPYC, Intel Xeon).", "rev-vdW-DF2 single point in our DFT code, with a search for lower electronic states, 5 runs (115 to 120 atoms): 59 to 175 s each on 16 vCPUs (AMD EPYC, AMD EPYC 9755, Intel Xeon).", "RPBE single point in our DFT code, with a search for lower electronic states, 5 runs (115 to 120 atoms): 42 to 152 s each on 16 vCPUs (AMD EPYC, AMD EPYC 9755, Intel Xeon 6975P-C).", "HSE06-D3(BJ) single point in our DFT code, with a search for lower electronic states, 3 runs (120 atoms): 22 to 23 s each on one H100.", "ωB97M-V single point in our DFT code, with a search for lower electronic states, 3 runs (120 atoms): 66 to 77 s each on one H100.", "search for a molecule's low forms with the learned potential OrbMol-v2, 4 runs (2 to 5 atoms): 9 to 18 s each on 8 vCPUs (AMD EPYC, Intel Xeon).", "r²SCAN+rVV10 relaxation of a molecule in our DFT code, with the learned potential OrbMol-v2 choosing the steps, 4 runs (2 to 5 atoms): 10 to 27 s each on 16 vCPUs (AMD EPYC).", "r²SCAN+rVV10 single point of a molecule in our DFT code, with a search for lower electronic states, 4 runs (2 to 5 atoms): 37 to 128 s each on 8 vCPUs (AMD EPYC).", "rev-vdW-DF2 single point of a molecule in our DFT code, with a search for lower electronic states, 4 runs (2 to 5 atoms): 16 to 40 s each on 8 vCPUs (AMD EPYC).", "RPBE single point of a molecule in our DFT code, with a search for lower electronic states, 4 runs (2 to 5 atoms): 8 to 22 s each on 8 vCPUs (AMD EPYC).", "HSE06-D3(BJ) single point of a molecule in our DFT code, with a search for lower electronic states, 3 runs (2 to 5 atoms): 17 to 55 s each on 8 vCPUs (AMD EPYC).", "ωB97M-V single point of a molecule in our DFT code, with a search for lower electronic states, 3 runs (2 to 5 atoms): 60 to 131 s each on 8 vCPUs (AMD EPYC).", "HSE06-D3(BJ) single point in our DFT code, with a search for lower electronic states (115 atoms): 23 s on one H200.", "ωB97M-V single point in our DFT code, with a search for lower electronic states (115 atoms): 60 s on one H200.", "HSE06-D3(BJ) single point of a molecule in our DFT code, with a search for lower electronic states (5 atoms): 12 s on one H100.", "ωB97M-V single point of a molecule in our DFT code, with a search for lower electronic states (5 atoms): 16 s on one H200.", "HSE06-D3(BJ) single point in our DFT code, with a search for lower electronic states (115 atoms): 547 s on 16 vCPUs (AMD EPYC).", "ωB97M-V single point in our DFT code, with a search for lower electronic states (115 atoms): 2,744 s on 16 vCPUs (AMD EPYC)."]}